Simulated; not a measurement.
{"step": "SiH3N(CH3)2* → N(CH3)2* + SiH3*", "covered_by": "Ti*, 24 in the cell, or 17.6 a nm²", "face": "C54-TiSi₂(111)", "about": "Part of a network of reactions for the thermal atomic layer deposition of TiSi2 on itself. The slab was cut from the crystal at rev-vdW-DF2's lattice (a = 4.805, b = 8.267, c = 8.541 Å), and is 6.9 Å thick, with its lowest 42% of atoms held and Si outermost. In rev-vdW-DF2 it had the lowest surface energy of 26 endings of 9 low-index faces that aren't polar, each in its smallest cell, at chemical potentials midway between those of the film's equilibria with its two neighbouring solids. In rev-vdW-DF2's tests of this slab with Cl, CO and an adatom, a finer k-mesh than the energies' moved an energy of adsorption by up to 0.01 eV (1.1%), a wider cell (where the site was the same) by 0.006 eV (0.5%), and more held layers by 0.04 eV (3.5%), where the percentages are of those energies' mean size. The film is taken to be this form of the crystal, though it may grow in another, or be amorphous.", "method": "Plane-wave PAW DFT in our DFT code. rev-vdW-DF2 made the structures and vibrations, from starts that learned potentials proposed, and r²SCAN+rVV10, optB88-vdW and RPBE are single points on those structures. optB88-vdW is close kin to rev-vdW-DF2, so their agreement shows little. RPBE has no dispersion, so it binds large fragments too weakly, to the slab and to each other. A star marks what is adsorbed. Energies are electronic, with no zero-point energy unless they say so. PET-MAD ran with D3 dispersion. The slab is Ti24Si48, with its lowest 30 atoms held, in a cell of 1.36 nm² by 27.5 Å, with a dipole correction. Its k-mesh is 2×2 shifted for structures and 3×3 for energies, which are extrapolated from a Gaussian smearing of 0.2 eV. Each energy had a search for lower electronic states. rev-vdW-DF2's also tested for a magnet, and the other methods have spin only where it found one. In a bond or a structure the slab's atoms are marked (s) and the layer's (l), and z is from the slab's highest atom under the layer alone. Atoms count as bonded within 1.22 times the sum of their covalent radii plus 0.1 Å, and hollows of different stacking aren't told apart. Wavenumbers are with the slab held still, so by the reduced mass the stretch of a bond to one of its atoms is too low, by up to about half where that atom is much the lighter. The layer is held still too, so the stretch of a heavy atom's bond to one of its light atoms can be several times too low. The layer serves as the surface. Its atoms stay near their places in the lowest arrangement found in which all touch the slab, and none of the slab's moves by over about 1.8 Å. Each energy is taken against that layer alone. Whatever the equation names is added to the whole layer. Whether such a layer would form, or last at a process's temperature, isn't tested here. Each reactant and product is at its lowest found, in a cell of its own with the whole layer.", "the_layer_alone_in_rev-vdW-DF2": {"copies_by_their_bonds": {"Ti to 2 Si": 6, "Ti to 1 Si": 6, "Ti to 4 Si and 2 Ti": 6, "Ti to 3 Si and 1 Ti": 6}, "contacts_of_bonding_length_between_copies": {"Ti–Ti": 78}, "it_rebuilds_the_face": "It moves atoms of the slab by up to about 0.9 Å."}, "search": "The learned potential PET-MAD began 18 scans and 40 guesses with the bonds half made, and refined the lowest. DFT tried 1 of its lowest paths, and a lower one may exist. Moves between sites are taken to be faster than the step.", "known_errors": ["Against 15 barriers of small molecules on Ru, Rh, Ir and NiAl, derived from measurements (three are those of functionals that match molecular beams, one of them RPBE), the mean absolute error was 0.41 eV (46% of the mean size) in rev-vdW-DF2, 0.50 (55%) in r²SCAN+rVV10, 0.35 (39%) in optB88-vdW and 0.16 (18%) in RPBE. On average rev-vdW-DF2 put the 7 from the gas 0.56 eV (77%) too low, the 5 splittings on the surface 0.29 eV (31%) too low and the 3 recombinations 0.28 eV (22%) too high. In rev-vdW-DF2, 29 differences between them of over 0.2 eV (0.87 on average) were 58% off, and 86% had the right sign. So rev-vdW-DF2 missed our pass mark (0.2 eV and 25%, with differences under 50% off and 85% right in sign). RPBE met it. Trends between faces are barely tested. No measured case had a halogen, a precursor or a large ligand, or was on Mo or a silicide.", "That check is of clean faces. Among spectators only two values were checked, water's binding among O on Ru and CO's barrier to burning among O on Rh (with 0.44 of a layer, against the measured 0.5), and the mean absolute error was 0.18 eV (20% of the mean size) in rev-vdW-DF2, 0.33 (37%) in r²SCAN+rVV10, 0.18 (21%) in optB88-vdW and 0.27 (30%) in RPBE. These are too few for a pass.", "A lower arrangement may exist. A fragment that is no step's reactant has seldom had such a start.", "Of 161 random states and tops on covered faces, a search twice as long from another seed found one lower by over 0.1 eV for 29 (18%), by 1.12 eV at most, and only a higher one for 25. It found one for 1 of the 2 that had none.", "In 14 random cases with no spin in the narrower cells, VASP's r²SCAN+rVV10 gave the saddles' heights over their two ends within 0.008 eV of this program's on average (1.0% of their mean size), and 0.04 eV at worst."], "outcome": "The top is a saddle that was converged on DFT's forces, with a negative curvature along its mode. DFT relaxations from its two sides gave the structures before and after it. Those could stop at 0.05 eV/Å, so either may be a shelf and no true minimum.", "top_above_the_reactants_eV": {"covered": {"rev-vdW-DF2": 0.18, "r²SCAN+rVV10": 0.2, "optB88-vdW": 0.18, "RPBE": 0.17, "range": "0.03 eV, 16% of their mean size (0.02 eV without RPBE)"}}, "top_above_the_free_molecule_eV": {"covered": {"rev-vdW-DF2": -2.52, "r²SCAN+rVV10": -2.62, "optB88-vdW": -2.47, "RPBE": -1.35, "range": "1.27 eV, 57% of their mean size (0.15 eV without RPBE)", "signs": "agree"}}, "rates": {"about": "By transition-state theory, at kT/h over the highest in free energy of the top and the two sides, with no tunnelling, diffusion or count of equivalent paths. Where two fragments meet, a constant is per site, and is to be multiplied by both coverages. The adsorbate's atoms vibrate harmonically on a rigid slab, with imaginary modes and those under 50 cm⁻¹ raised to that, which understates the entropy of what is loosely bound. They leave out the layer's own vibrations and the entropy of its arrangements. The products apart have no energy here, so no rise to them is counted.", "°C": [200, 300, 400], "forward": {"rev-vdW-DF2_zero_point_change_to_the_top_eV": -0.03, "rev-vdW-DF2_prefactor_over_the_top_at_300_°C_per_s": "8.2e+12", "log10_rate_constant_per_s": {"rev-vdW-DF2": [11.3, 11.6, 11.9], "r²SCAN+rVV10": [11.1, 11.5, 11.7], "optB88-vdW": [11.3, 11.7, 11.9], "RPBE": [11.4, 11.7, 11.9], "range": [0.3, 0.2, 0.2], "range_without_RPBE": [0.2, 0.2, 0.2]}}, "from_the_gas": {"about": "Of an ideal gas that is trapped at every collision, and then either leaves or takes this step, on 15 sites a nm².", "collisions_per_site_and_s_at_10_Pa": [9300.0, 8500.0, 7800.0], "log10_chance_per_collision": {"rev-vdW-DF2": [0.0, 0.0, 0.0], "r²SCAN+rVV10": [0.0, 0.0, 0.0], "optB88-vdW": [0.0, 0.0, 0.0], "RPBE": [0.0, 0.0, 0.0], "range": [0.0, 0.0, 0.0], "range_without_RPBE": [0.0, 0.0, 0.0]}}}, "in_rev-vdW-DF2": {"apart": {"SiH3N(CH3)2*": "N to 1 Ti; Si to 4 Ti; H to 2 Ti; H to 1 Ti", "SiH3*": "Si to 4 Ti; H to 1 Ti (×2)"}, "along_the_path": {"before": {"eV_against_the_top_on_the_structures_mesh": -0.18, "parting_N5–Si10_Å": 1.93, "bonded": "N to 1 Ti; Si to 4 Ti; H to 2 Ti; H to 1 Ti"}, "top": {"eV_against_the_top_on_the_structures_mesh": 0.0, "parting_N5–Si10_Å": 2.33, "bonded": "C to 1 Ti; N to 1 Ti; Si to 4 Ti; H to 2 Ti; H to 1 Ti"}, "after": {"eV_against_the_top_on_the_structures_mesh": -0.95, "parting_N5–Si10_Å": 3.61, "bonded": "C to 2 Ti; N to 3 Ti; Si to 4 Ti; H to 1 Ti (×2)"}}, "at_the_top": {"bonds_to_the_slab_Å": {"C1–Ti(l)": [2.58], "N5–Ti(l)": [2.03], "Si10–Ti(l)": [2.58, 2.58, 2.72, 2.98], "H11–Ti(l)": [2.05, 2.14], "H13–Ti(l)": [1.98]}, "own_bonds_Å": {"C1–N5": 1.46, "N5–C6": 1.45, "N5–Si10": 2.33, "Si10–H11": 1.67, "Si10–H12": 1.51, "Si10–H13": 1.61}, "bader_charge_e": -1.5, "bader_charges_e": {"C1": 0.27, "N5": -1.21, "C6": 0.3, "Si10": 1.18}, "work_function_eV": {"the_layer_alone": 3.52, "with_it": 3.4}, "moment_of_the_cell_μB": {"the_layer_alone": 4.54, "with_it": 2.37}, "wavenumbers_cm-1": "100i 83 113 140 175 212 243 244 277 278 313 429 460 606 679 764 874 978 1044 1057 1101 1129 1204 1209 1313 1369 1384 1397 1410 1438 1482 1486 1999 2727 2811 2884 2899 2901 2950", "structure_Å": "C1 0.00 0.00 4.93; H2 0.12 -0.58 5.86; H3 1.01 0.03 4.43; H4 -0.24 1.05 5.16; N5 -1.00 -0.59 4.04; C6 -2.33 -0.52 4.62; H7 -2.39 -1.07 5.59; H8 -2.63 0.53 4.80; H9 -3.07 -1.00 3.94; Si10 -0.62 -2.88 3.80; H11 -0.39 -4.47 3.33; H12 -0.35 -2.94 5.29; H13 -2.19 -3.24 3.95; Ti(l) 0.29 -0.85 2.50; Ti(l) 0.62 -3.72 1.71; Ti(l) -2.34 -4.50 2.44; Ti(l) -1.42 -2.35 0.98"}}, "notes": ["The clean face's top is no saddle."], "doubts": ["Some of these results are doubtful; see the notes after them."], "notes_on_the_results": {"doubts": ["SiH3N(CH3)2* had the program's warning on its electronic state: changed order.", "In rev-vdW-DF2 2 of 5 starts of SiH3N(CH3)2* didn't stay as they were. The lowest of those became SiH2N(CH3)2* + H*, 0.98 eV below the given state, which may be short-lived.", "On PET-MAD 86 of 112 starts of SiH3N(CH3)2* broke up, so it may split as it lands. Its state is only the lowest that stayed whole.", "SiH3* had the program's warning on its electronic state: changed order.", "In rev-vdW-DF2 2 of 4 starts of SiH3* didn't stay as they were. The lowest of those became 3 H* + Si*, 2.65 eV below the given state, which may be short-lived.", "The top had the program's warning on its electronic state: changed order."]}, "run_times": ["a search for a fragment's layers with the learned potential PET-MAD (104 atoms): 3,936 s on 16 vCPUs (AMD EPYC).", "anneals by molecular dynamics, and relaxations with a learned potential, and not DFT (96 atoms): 111 s on one shared H100.", "relaxations with a learned potential, and not DFT (96 atoms): 1 s on one shared H100.", "rev-vdW-DF2 relaxation of a slab in our DFT code, 4 runs (96 atoms): 233 to 412 s each on 16 vCPUs (AMD EPYC).", "rev-vdW-DF2 single point on a slab in our DFT code, with a search for lower electronic states, 3 runs (96 atoms): 186 to 1,286 s each on 16 vCPUs (AMD EPYC).", "a search for a fragment's poses with the learned potential PET-MAD (109 atoms): 2,286 s on 16 vCPUs (Intel Xeon).", "a search for a step's saddles with the learned potential PET-MAD (109 atoms): 2,437 s on 16 vCPUs (AMD EPYC).", "rev-vdW-DF2 search for a saddle and its ends in our DFT code, with the learned potential PET-MAD choosing the steps (109 atoms): 5,739 s on 16 vCPUs (Intel Xeon).", "r²SCAN+rVV10 single point on a slab in our DFT code, with a search for lower electronic states (96 atoms): 538 s on 16 vCPUs (AMD EPYC).", "optB88-vdW single point on a slab in our DFT code, with a search for lower electronic states (96 atoms): 367 s on 16 vCPUs (AMD EPYC).", "RPBE single point on a slab in our DFT code, with a search for lower electronic states (96 atoms): 251 s on 16 vCPUs (AMD EPYC).", "rev-vdW-DF2 single point on a slab in our DFT code, with a search for lower electronic states (109 atoms): 642 s on 32 vCPUs (AMD EPYC).", "r²SCAN+rVV10 single point on a slab in our DFT code, with a search for lower electronic states (109 atoms): 386 s on 32 vCPUs (AMD EPYC).", "optB88-vdW single point on a slab in our DFT code, with a search for lower electronic states (109 atoms): 214 s on 32 vCPUs (AMD EPYC).", "RPBE single point on a slab in our DFT code, with a search for lower electronic states (109 atoms): 138 s on 32 vCPUs (AMD EPYC).", "rev-vdW-DF2 force constants of an adsorbate by finite differences in our DFT code, 3 runs (109 atoms): 757 to 3,507 s each on 16 vCPUs (AMD EPYC, Intel Xeon)."]}